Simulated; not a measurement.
{"formula": "In4GaBi", "space_group": "P4/mmm", "property": "optical response and colour of a metal", "method": {"name": "r²SCAN", "program": "dft", "known_error": "In our tests on 21 metals, its reflectance near 633 nm missed the measured one by 4 percentage points in the median, but by 19 to 28 in copper, TiN and AuAl₂, and in an earlier test by 38 in VN."}, "notes": ["The spectrum is that of independent particles, without local fields or spin–orbit coupling. The free electrons' damping isn't calculated, but taken as 0.1 eV. The transitions between bands are smeared by 0.1 eV, and their lifetimes, which would smooth peaks and dips, are left out.", "A reflectance is a flat surface's at normal incidence, and the colour is that of its mirror reflection in daylight. They and ε are means over polarisations. The film is free-standing and has that mean ε, and the sunlight is AM1.5G. The sphere is far smaller than the wavelength, and a value for a range is a mean over photon energy.", "The lowest plasmon is taken as the first energy at which ε₁ rises through zero with an ε₂ under 2, or under 5 if that zero is sharp. The strongest peak of energy loss can lie far higher. Over 8 eV ε₁ often grazes zero, so the plasmon can be many eV wide, and another zero could have counted. Its energy hasn't been tested against measurement."], "values": {"unscreened_plasma_energy_of_free_electrons_eV": 8.42, "least_unscreened_plasma_energy_over_polarisations_eV": 7.95, "polarisation_of_plasmon_and_onset": "none, as they are those of the mean ε", "lowest_plasmon_eV": 11.49, "interband_onset_eV": null, "reflectance_percent": {"450 nm": 85, "550 nm": 85, "633 nm": 85, "650 nm": 86}, "permittivity_at_633_nm": {"ε1": -34, "ε2": 17}, "interband_ε2": {"0.5 eV": 206, "0.75 eV": 103, "1 eV": 68, "1.25 eV": 38, "1.5 eV": 27, "2 eV": 17, "3 eV": 7.3, "5 eV": 1.5}, "plasmonic_quality_−ε1/ε2_at_633_nm": 1.9, "colour_CIELAB": {"L*": 94, "a*": 0, "b*": 0, "C*": 0}, "sunlight_absorbed_by_an_opaque_piece_percent": 12, "daylight_through_a_10_nm_film_percent": 15, "width_of_hyperbolic_range_eV": 0.0, "absorption_of_a_small_sphere_in_water_um2_per_um3": {"400 to 700 nm": 5.5, "700 to 1350 nm": 1.1}, "mean_interband_ε2_from_800_to_2500_nm": 77}, "structure": {"cell": {"a": 3.929, "c": 10.166}, "sites": [["In", "2g", 0, 0, 0.3186], ["In", "2h", 0.5, 0.5, 0.152], ["Ga", "1a", 0, 0, 0], ["Bi", "1d", 0.5, 0.5, 0.5]], "relaxed_in": "r²SCAN", "starting_structure": "a calculated one from the Alexandria database"}, "ground_state": {"method": "r²SCAN", "program": "dft", "energy_above_hull_meV_per_atom": 113, "magnetic_order": "none"}, "notes_on_the_results": {"notes": ["The free electrons' plasma energy is 8.42 eV (8.7 across c and 7.9 along c). With the transitions between bands, the lowest plasmon lies at 11.49 eV, where the mean ε₁ rises through zero and ε₂, with the free electrons' part, is 0.25.", "The mean ε₂ of the transitions between bands is already over 1 at 0.3 eV, the lowest energy that is looked at, so no onset is given. A clear window, in which it stays under 1 just above the plasmon, is looked for only where the plasmon lies under 5 eV.", "At 633 nm, depending on the polarisation, it reflects 83% across c and 91% along c, a contrast of 8 points.", "The absorption of a small sphere of it in water has no strong, clear peak between 0.5 and 5 eV, but rises to 105 μm² per μm³ by 5 eV. The sphere's plasmon needs ε₁ near −3.5 and a small ε₂."]}, "run_times": {"this_property": ["r²SCAN single point with independent-particle optics (6 atoms, 384 k-points, 192-point k-mesh for the optics, 88 bands, k·p interpolation between the k-points): 80 s on 4 vCPUs (AMD EPYC)."]}}